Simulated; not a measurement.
{"formula": "Pd6BiSb2", "space_group": "P-62m", "property": "Bader charges", "method": {"name": "r²SCAN, with Bader's analysis of the density", "program": "our DFT code", "known_error": "In our tests on over 100 crystals, our DFT code's and VASP's mean charges of an element differed by 0.01 e in the median, and by about 0.3 e at most, in perchlorates, where our DFT code's match a calculation with all the electrons."}, "notes": ["Sites are numbered by element in the order of the structure's list, and are given only where an element's atoms differ by 0.05 e or more.", "A Bader charge is not an oxidation state: in a salt it's usually smaller, and in an alloy it also counts how the atoms share the space.", "Our own script averages the atoms' charges, and gives any maximum of the density on a bond between two like atoms of a non-metal or metalloid to those atoms.", "Electrons between the atoms, as in an electride, count as an atom's unless the density has a maximum there.", "The values leave out spin–orbit coupling."], "structure": {"cell": {"a": 7.568, "c": 3.24}, "sites": [["Pd", "3f", 0.3738, 0, 0], ["Pd", "3g", 0.6936, 0, 0.5], ["Bi", "1a", 0, 0, 0], ["Sb", "2d", "1/3", "2/3", 0.5]], "relaxed_in": "r²SCAN", "starting_structure": "a calculated one from the Alexandria database"}, "values": {"mean_charges_e": {"Pd": -0.23, "Bi": 0.45, "Sb": 0.47}, "charges_of_unlike_sites_e": {"Pd1": -0.2, "Pd2": -0.27}, "mean_basin_volumes_Å3": {"Pd": 17.4, "Bi": 19.7, "Sb": 18.4}}, "ground_state": {"method": "r²SCAN", "program": "our DFT code", "energy_above_hull_meV_per_atom": 92, "magnetic_order": "none"}, "run_times": {"this_property": ["Our DFT code, r²SCAN single point with Bader charges (9 atoms, 735 k-points): 61 s on 4 vCPUs (Intel Xeon)."]}}